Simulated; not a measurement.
{"material": "Ta₂Ni on InGaP₂(001)", "family": "metallic compounds on III–V and II–VI semiconductors", "design": {"semiconductor": "InGaP2", "face": "(001)", "contact": "Ta2Ni"}, "name": "Ta₂Ni on InGaP₂(001)", "semiconductor": "InGaP2", "semiconductor_face": "(001)", "contact": "Ta2Ni", "contact_structure": "relaxed from COD 1524530", "contact_space_group": "I4/mcm", "spin": "none, so any magnetic order is left out", "terminating_element": null, "segregated_element": null, "method": "Periodic cells of alternating semiconductor and contact, each with two interfaces and its own orientation of the contact, which takes the strain. The learned potential PET-MAD chose each cell's endings and arrangement. Our DFT code then relaxed all but the semiconductor's middle in r²SCAN (PAW, 480 eV). A barrier joins r²SCAN's Fermi level to the bulk's HSE06 band edges through the electrostatic potential in that middle, with spin–orbit coupling in the valence edge. It and the interface energy are means of the cell's two interfaces. The interface energy is against the bulk semiconductor and the strained contact, whose strain energy is the learned potential's, at the chemical potentials given, and against the pure element for any added atoms. A relaxation has settled once its forces are under 0.12 eV/Å and the next step promises under 0.03 eV, or once they are under 0.35 eV/Å and two steps have gained under 0.03 eV.", "check_against_measurements": {"summary": "This method failed its comparison with measurements on such contacts. Against 47 published barriers of cleanly laid contacts on III–V crystals, nearly all pure metals and two on an antimony-covered face, it was 0.30 eV off (root mean square), and 0.19 eV too low on average. The difference between two contacts on one crystal was 0.22 eV off, which is worse than the 0.17 eV of predicting none, though the difference between two semiconductors under one metal did beat that. These compounds, the ordered alloys and interface energies are unchecked. So these values are this method's, and aren't known to be a real contact's.", "properties": {}}, "notes": ["every interface is clean and at 0 K; the search lets the outer 3 to 4 Å of each crystal mix, which for a reactive metal can take up most or all of the contact, as that may be only 11 Å thick", "the search is short and can miss the lowest arrangement, and the barriers have no image lowering or band bending", "the k-mesh is shifted to leave out the zone's centre, so states at a band's very edge aren't sampled; a negative barrier means that the Fermi level lies in the band, and its size is rough", "VASP supplied the band edges' small steps from the k-mesh to the true extrema, and the spin–orbit shift", "InGaP₂ is an ordered crystal, which stands for the alloy with equal parts"], "caution": "Some of these results are doubtful; see the notes after them.", "electron_barrier_eV": 0.71, "hole_barrier_eV": 1.02, "hse06_band_gap_eV": 1.73, "interface_energy_J_per_m2": 0.09, "values_are": "means over the cells", "cells_without_a_result": 0, "barrier_standard_error_eV": 0.13, "barrier_standard_error_is": "from these cells' scatter", "chemical_potentials_against_the_elements_eV": {"In": -0.56, "Ga": -0.56, "P": -0.28, "Ta": -0.19, "Ni": -0.38}, "cells": [{"contact_face": "(101)", "contact_strains_percent": [1.9, -3.0], "area_angstrom2": 96.1, "formula": "Ga30In24Ni33P61Ta65", "electron_barrier_eV": 0.81, "hole_barrier_eV": 0.93, "interface_energy_J_per_m2": 0.26, "k_mesh": [4, 2, 1], "largest_force_eV_per_angstrom": 0.114, "relaxation_settled": true, "thickest_mixed_layer_angstrom": 2.1, "contact_atoms": 98, "contact_atoms_over_3.6_angstrom_from_the_semiconductors": 59, "structure_from_the_learned_potential": {"lattice_angstrom": [[8.004, 0.0, 0.0], [0.0, 12.006, 0.0], [-1.097, -3.003, 42.029]], "species": ["Ta", "Ta", "Ta", "Ta", "Ni", "Ni", "Ni", "Ni", "Ta", "Ta", "Ta", "Ta", "Ta", "Ta", "P", "Ta", "Ni", "Ni", "Ni", "Ta", "Ta", "Ta", "Ta", "Ta", "P", "P", "P", "P", "P", "P", "Ta", "Ga", "Ga", "Ga", "Ga", "Ga", "Ga", "P", "P", "P", "P", "P", "P", "In", "In", "In", "In", "In", "In", "P", "P", "P", "P", "P", "P", "Ga", "Ga", "Ga", "Ga", "Ga", "Ga", "P", "P", "P", "P", "P", "P", "In", "In", "In", "In", "In", "In", "P", "P", "P", "P", "P", "P", "Ga", "Ga", "Ga", "Ga", "Ga", "Ga", "P", "P", "P", "P", "P", "P", "In", "In", "In", "In", "In", "In", "P", "P", "P", "P", "P", "P", "Ga", "Ga", "Ga", "Ga", "Ga", "Ga", "P", "P", "P", "P", "P", "P", "In", "In", "In", "In", "In", "In", "P", "P", "P", "P", "P", "P", "Ga", "Ga", "Ga", "Ga", "Ga", "Ga", "Ni", "Ni", "P", "P", "Ni", "P", "P", "P", "Ni", "Ta", "Ta", "Ta", "Ta", "P", "Ni", "Ni", "Ta", "Ta", "Ta", "Ta", "Ta", "Ta", "Ta", "Ta", "Ni", "Ni", "Ni", "Ni", "Ta", "Ta", "Ta", "Ta", "Ta", "Ta", "Ta", "Ta", "Ni", "Ni", "Ni", "Ni", "Ta", "Ta", "Ta", "Ta", "Ta", "Ta", "Ta", "Ta", "Ni", "Ni", "Ni", "Ni", "Ta", "Ta", "Ta", "Ta", "Ta", "Ta", "Ta", "Ta", "Ni", "Ni", "Ni", "Ni", "Ta", "Ta", "Ta", "Ta", "Ta", "Ta", "Ta", "Ta", "Ni", "Ni", "Ni", "Ni", "Ta", "Ta", "Ta", "Ta"], "cartesian_positions_angstrom": [[6.514, 11.098, -16.743], [2.36, 8.161, -16.594], [6.348, 5.143, -16.532], [2.403, 2.126, -16.541], [3.924, 6.157, -16.24], [4.002, 0.038, -16.237], [7.945, 3.084, -16.224], [7.951, 9.104, -16.228], [1.61, 11.081, -16.073], [5.423, 8.187, -16.052], [1.42, 5.149, -16.029], [5.494, 2.218, -15.889], [7.995, 0.994, -14.822], [3.834, 4.219, -14.693], [5.507, 11.962, -14.656], [7.885, 7.138, -14.644], [1.493, 3.1, -14.246], [5.545, 6.178, -14.226], [1.508, 9.106, -14.249], [3.96, 10.035, -14.117], [2.956, 7.056, -13.99], [3.205, 1.082, -13.965], [6.996, 3.969, -13.935], [7.226, 10.261, -13.862], [5.718, 8.288, -13.611], [1.609, 11.224, -13.575], [1.23, 5.261, -13.486], [4.807, 2.782, -12.983], [0.329, 2.084, -12.569], [4.35, 5.876, -12.446], [6.149, 0.863, -12.522], [0.046, 8.535, -11.729], [3.773, 11.364, -11.636], [3.92, 8.569, -11.555], [7.975, 11.184, -11.368], [0.081, 4.11, -11.356], [4.155, 4.052, -11.06], [6.007, 8.065, -10.328], [1.938, 8.04, -10.268], [5.857, 12.023, -10.172], [1.948, 11.828, -10.18], [2.055, 3.998, -10.039], [6.176, 4.037, -9.877], [6.001, 9.932, -8.613], [1.978, 1.882, -8.638], [1.997, 6.093, -8.599], [1.989, 9.913, -8.53], [6.002, 6.184, -8.573], [6.002, 1.953, -8.48], [7.979, 10.005, -7.017], [0.031, 1.968, -7.014], [0.006, 6.036, -7.028], [4.015, 9.998, -7.028], [3.954, 1.981, -7.028], [3.994, 6.033, -7.034], [0.0, 0.0, -5.714], [0.0, 4.002, -5.714], [0.0, 8.004, -5.714], [4.002, 12.006, -5.714], [4.002, 4.002, -5.714], [4.002, 8.004, -5.714], [6.003, 0.0, -4.406], [6.003, 4.002, -4.406], [6.003, 8.004, -4.406], [2.001, 12.006, -4.406], [2.001, 4.002, -4.406], [2.001, 8.004, -4.406], [6.003, 10.005, -2.857], [6.003, 2.001, -2.857], [6.003, 6.003, -2.857], [2.001, 10.005, -2.857], [2.001, 2.001, -2.857], [2.001, 6.003, -2.857], [8.004, 10.005, -1.308], [0.0, 2.001, -1.308], [0.0, 6.003, -1.308], [4.002, 10.005, -1.308], [4.002, 2.001, -1.308], [4.002, 6.003, -1.308], [0.0, 0.0, 0.0], [0.0, 4.002, 0.0], [0.0, 8.004, 0.0], [4.002, 12.006, 0.0], [4.002, 4.002, 0.0], [4.002, 8.004, 0.0], [6.003, 0.0, 1.308], [6.003, 4.002, 1.308], [6.003, 8.004, 1.308], [2.001, 12.006, 1.308], [2.001, 4.002, 1.308], [2.001, 8.004, 1.308], [6.003, 10.005, 2.857], [6.003, 2.001, 2.857], [6.003, 6.003, 2.857], [2.001, 10.005, 2.857], [2.001, 2.001, 2.857], [2.001, 6.003, 2.857], [8.004, 10.005, 4.406], [0.0, 2.001, 4.406], [0.0, 6.003, 4.406], [4.002, 10.005, 4.406], [4.002, 2.001, 4.406], [4.002, 6.003, 4.406], [0.0, 0.0, 5.714], [0.0, 4.002, 5.714], [0.0, 8.004, 5.714], [4.002, 12.006, 5.714], [4.002, 4.002, 5.714], [4.002, 8.004, 5.714], [6.009, -0.026, 7.085], [5.989, 3.932, 6.992], [6.022, 8.076, 6.996], [2.017, 12.018, 7.036], [2.005, 4.029, 6.997], [1.979, 8.028, 7.026], [2.163, 2.048, 8.547], [5.952, 6.011, 8.387], [5.973, 1.99, 8.645], [6.134, 9.992, 8.712], [1.978, 10.032, 8.612], [1.907, 6.019, 8.566], [4.019, 1.87, 10.31], [0.119, 2.158, 10.002], [8.121, 10.103, 10.351], [4.014, 5.859, 9.967], [4.006, 9.432, 9.968], [7.818, 5.898, 10.025], [0.159, 0.246, 11.275], [4.026, 3.98, 11.297], [-0.049, 3.986, 11.441], [3.573, 7.523, 11.496], [3.977, 10.25, 12.099], [7.477, 6.961, 12.083], [4.025, 0.61, 12.165], [0.07, 9.205, 12.38], [6.272, 0.966, 12.527], [2.074, 4.709, 12.54], [1.752, 6.978, 13.204], [1.916, 0.928, 13.223], [6.045, 9.804, 13.342], [5.644, 4.112, 13.308], [5.638, 6.128, 14.172], [0.094, -0.771, 13.941], [7.994, 5.031, 13.982], [4.116, 8.196, 14.021], [4.138, 2.192, 13.996], [1.61, 9.07, 14.15], [1.684, 3.026, 14.14], [5.57, -0.078, 14.245], [7.16, 2.16, 14.546], [3.169, 11.103, 14.574], [7.294, 8.041, 14.633], [3.242, 5.161, 14.707], [1.637, 1.053, 15.877], [1.675, 7.041, 15.939], [5.674, 10.007, 15.938], [5.66, 4.038, 15.953], [7.192, 0.106, 16.152], [7.205, 6.067, 16.189], [3.196, 3.082, 16.17], [3.207, 9.101, 16.195], [4.791, 7.043, 16.525], [0.791, 4.036, 16.489], [0.76, 10.046, 16.498], [4.774, 1.016, 16.507], [7.185, 2.135, 17.739], [3.164, 11.15, 17.742], [7.181, 8.137, 17.751], [3.189, 5.134, 17.751], [0.737, 6.081, 18.111], [4.733, 3.075, 18.112], [0.728, 0.091, 18.093], [4.734, 9.094, 18.125], [6.299, 5.142, 18.467], [2.289, 2.133, 18.442], [6.295, 11.154, 18.448], [2.296, 8.149, 18.472], [0.708, 4.035, 19.664], [4.703, 1.04, 19.668], [0.708, 10.057, 19.663], [4.712, 7.045, 19.663], [2.272, 6.08, 20.016], [6.263, 3.077, 20.022], [2.261, 0.087, 20.02], [6.277, 9.096, 20.017], [7.829, 7.044, 20.359], [3.818, 4.034, 20.367], [7.821, 1.048, 20.364], [3.825, 10.058, 20.368], [2.227, 2.127, 21.596], [6.237, 11.146, 21.591], [2.244, 8.14, 21.566], [6.241, 5.122, 21.579], [3.801, 6.093, 21.923], [7.783, 3.089, 21.942], [3.788, 0.092, 21.95], [7.813, 9.104, 21.915], [1.346, 5.128, 22.266], [5.34, 2.123, 22.3], [1.353, 11.153, 22.294], [5.364, 8.156, 22.262], [3.752, 4.022, 23.478], [7.748, 1.027, 23.502], [3.77, 10.065, 23.53], [7.777, 7.034, 23.46], [5.338, 6.071, 23.809], [1.308, 3.102, 23.845], [5.312, 0.088, 23.888], [1.358, 9.107, 23.822], [2.871, 7.04, 24.166], [6.853, 4.037, 24.239], [2.863, 1.056, 24.234], [6.931, 10.064, 24.168]]}, "structure_relaxed_in_r2scan": {"lattice_angstrom": [[8.004, 0.0, 0.0], [0.0, 12.006, 0.0], [-1.224, -3.038, 42.111]], "species": ["Ta", "Ta", "Ta", "Ta", "Ni", "Ni", "Ni", "Ni", "Ta", "Ta", "Ta", "Ta", "Ta", "Ta", "P", "Ta", "Ni", "Ni", "Ni", "Ta", "Ta", "Ta", "Ta", "Ta", "P", "P", "P", "P", "P", "P", "Ta", "Ga", "Ga", "Ga", "Ga", "Ga", "Ga", "P", "P", "P", "P", "P", "P", "In", "In", "In", "In", "In", "In", "P", "P", "P", "P", "P", "P", "Ga", "Ga", "Ga", "Ga", "Ga", "Ga", "P", "P", "P", "P", "P", "P", "In", "In", "In", "In", "In", "In", "P", "P", "P", "P", "P", "P", "Ga", "Ga", "Ga", "Ga", "Ga", "Ga", "P", "P", "P", "P", "P", "P", "In", "In", "In", "In", "In", "In", "P", "P", "P", "P", "P", "P", "Ga", "Ga", "Ga", "Ga", "Ga", "Ga", "P", "P", "P", "P", "P", "P", "In", "In", "In", "In", "In", "In", "P", "P", "P", "P", "P", "P", "Ga", "Ga", "Ga", "Ga", "Ga", "Ga", "Ni", "Ni", "P", "P", "Ni", "P", "P", "P", "Ni", "Ta", "Ta", "Ta", "Ta", "P", "Ni", "Ni", "Ta", "Ta", "Ta", "Ta", "Ta", "Ta", "Ta", "Ta", "Ni", "Ni", "Ni", "Ni", "Ta", "Ta", "Ta", "Ta", "Ta", "Ta", "Ta", "Ta", "Ni", "Ni", "Ni", "Ni", "Ta", "Ta", "Ta", "Ta", "Ta", "Ta", "Ta", "Ta", "Ni", "Ni", "Ni", "Ni", "Ta", "Ta", "Ta", "Ta", "Ta", "Ta", "Ta", "Ta", "Ni", "Ni", "Ni", "Ni", "Ta", "Ta", "Ta", "Ta", "Ta", "Ta", "Ta", "Ta", "Ni", "Ni", "Ni", "Ni", "Ta", "Ta", "Ta", "Ta"], "cartesian_positions_angstrom": [[6.516, 11.083, -16.763], [2.395, 8.184, -16.615], [6.364, 5.171, -16.565], [2.43, 2.137, -16.561], [3.935, 6.167, -16.284], [3.987, 0.049, -16.259], [7.954, 3.119, -16.283], [7.973, 9.094, -16.276], [1.602, 11.111, -16.098], [5.465, 8.192, -16.081], [1.456, 5.172, -16.062], [5.514, 2.207, -15.966], [7.998, 1.035, -14.894], [3.872, 4.191, -14.757], [5.548, 11.982, -14.693], [7.892, 7.129, -14.685], [1.489, 3.124, -14.288], [5.569, 6.176, -14.272], [1.542, 9.104, -14.32], [3.988, 10.032, -14.188], [2.917, 7.011, -14.04], [3.177, 1.055, -13.941], [6.965, 3.916, -13.963], [7.228, 10.212, -13.858], [5.714, 8.269, -13.632], [1.582, 11.201, -13.606], [1.147, 5.248, -13.512], [4.778, 2.791, -12.97], [0.403, 2.0, -12.601], [4.298, 5.759, -12.556], [6.14, 0.857, -12.568], [-0.042, 8.639, -11.625], [3.831, 11.416, -11.647], [3.86, 8.599, -11.641], [8.025, 11.304, -11.398], [0.048, 4.047, -11.372], [4.17, 4.043, -11.026], [5.927, 8.051, -10.339], [1.912, 8.034, -10.282], [5.881, 12.017, -10.171], [1.988, 11.842, -10.162], [2.035, 3.994, -10.044], [6.181, 4.044, -9.846], [6.014, 9.935, -8.642], [1.985, 1.891, -8.627], [1.994, 6.092, -8.609], [1.999, 9.902, -8.54], [6.001, 6.2, -8.564], [6.008, 1.939, -8.491], [7.982, 10.0, -7.023], [0.033, 1.97, -7.011], [0.008, 6.038, -7.026], [4.027, 9.997, -7.033], [3.964, 1.986, -7.025], [3.989, 6.031, -7.034], [0.0, 0.0, -5.714], [0.0, 4.002, -5.714], [0.0, 8.004, -5.714], [4.002, 12.006, -5.714], [4.002, 4.002, -5.714], [4.002, 8.004, -5.714], [6.003, 0.0, -4.406], [6.003, 4.002, -4.406], [6.003, 8.004, -4.406], [2.001, 12.006, -4.406], [2.001, 4.002, -4.406], [2.001, 8.004, -4.406], [6.003, 10.005, -2.857], [6.003, 2.001, -2.857], [6.003, 6.003, -2.857], [2.001, 10.005, -2.857], [2.001, 2.001, -2.857], [2.001, 6.003, -2.857], [8.004, 10.005, -1.308], [0.0, 2.001, -1.308], [0.0, 6.003, -1.308], [4.002, 10.005, -1.308], [4.002, 2.001, -1.308], [4.002, 6.003, -1.308], [0.0, 0.0, 0.0], [0.0, 4.002, 0.0], [0.0, 8.004, 0.0], [4.002, 12.006, 0.0], [4.002, 4.002, 0.0], [4.002, 8.004, 0.0], [6.003, 0.0, 1.308], [6.003, 4.002, 1.308], [6.003, 8.004, 1.308], [2.001, 12.006, 1.308], [2.001, 4.002, 1.308], [2.001, 8.004, 1.308], [6.003, 10.005, 2.857], [6.003, 2.001, 2.857], [6.003, 6.003, 2.857], [2.001, 10.005, 2.857], [2.001, 2.001, 2.857], [2.001, 6.003, 2.857], [8.004, 10.005, 4.406], [0.0, 2.001, 4.406], [0.0, 6.003, 4.406], [4.002, 10.005, 4.406], [4.002, 2.001, 4.406], [4.002, 6.003, 4.406], [0.0, 0.0, 5.714], [0.0, 4.002, 5.714], [0.0, 8.004, 5.714], [4.002, 12.006, 5.714], [4.002, 4.002, 5.714], [4.002, 8.004, 5.714], [6.01, -0.012, 7.085], [5.987, 3.946, 6.996], [6.021, 8.082, 7.001], [2.012, 12.037, 7.026], [2.006, 4.048, 7.004], [1.984, 8.02, 7.03], [2.168, 2.063, 8.543], [5.958, 6.02, 8.4], [5.997, 2.003, 8.652], [6.129, 10.003, 8.706], [1.952, 10.042, 8.578], [1.891, 6.023, 8.605], [4.029, 1.952, 10.295], [0.144, 2.122, 10.015], [8.124, 10.014, 10.337], [4.018, 5.951, 9.993], [3.981, 9.634, 10.001], [7.799, 5.866, 10.067], [0.174, 0.163, 11.238], [4.038, 4.05, 11.33], [-0.001, 3.929, 11.483], [3.451, 7.656, 11.465], [4.028, 10.263, 12.194], [7.442, 6.918, 12.132], [4.056, 0.61, 12.081], [0.145, 9.165, 12.394], [6.327, 0.915, 12.504], [2.083, 4.755, 12.535], [1.727, 7.003, 13.196], [1.926, 0.905, 13.216], [6.125, 9.754, 13.362], [5.651, 4.112, 13.361], [5.697, 6.166, 14.167], [0.127, -0.794, 13.969], [8.058, 5.025, 14.023], [4.166, 8.214, 14.012], [4.193, 2.132, 13.988], [1.664, 9.053, 14.215], [1.724, 3.005, 14.139], [5.562, -0.161, 14.186], [7.176, 2.148, 14.476], [3.152, 11.097, 14.601], [7.358, 8.056, 14.69], [3.3, 5.137, 14.666], [1.621, 1.051, 15.852], [1.718, 6.995, 15.947], [5.668, 10.002, 15.955], [5.678, 4.025, 15.939], [7.204, 0.125, 16.158], [7.238, 6.053, 16.226], [3.234, 3.065, 16.175], [3.217, 9.093, 16.244], [4.814, 7.023, 16.493], [0.849, 4.027, 16.485], [0.779, 10.048, 16.516], [4.819, 1.01, 16.496], [7.225, 2.155, 17.757], [3.202, 11.158, 17.772], [7.207, 8.132, 17.788], [3.221, 5.135, 17.78], [0.752, 6.063, 18.137], [4.748, 3.06, 18.118], [0.74, 0.074, 18.093], [4.743, 9.063, 18.14], [6.307, 5.142, 18.501], [2.304, 2.144, 18.44], [6.298, 11.156, 18.458], [2.312, 8.155, 18.486], [0.685, 3.998, 19.692], [4.668, 1.009, 19.697], [0.672, 10.032, 19.696], [4.681, 7.018, 19.721], [2.248, 6.075, 20.038], [6.238, 3.064, 20.037], [2.232, 0.089, 20.032], [6.249, 9.088, 20.042], [7.801, 7.016, 20.388], [3.788, 4.012, 20.393], [7.793, 1.023, 20.375], [3.799, 10.035, 20.388], [2.179, 2.124, 21.634], [6.189, 11.153, 21.628], [2.192, 8.142, 21.605], [6.189, 5.118, 21.61], [3.741, 6.074, 21.968], [7.734, 3.067, 21.967], [3.726, 0.065, 21.983], [7.748, 9.084, 21.962], [1.299, 5.131, 22.281], [5.288, 2.125, 22.297], [1.289, 11.153, 22.288], [5.301, 8.167, 22.294], [3.665, 3.988, 23.515], [7.663, 0.999, 23.529], [3.667, 10.025, 23.582], [7.685, 6.994, 23.498], [5.248, 6.053, 23.84], [1.222, 3.095, 23.879], [5.228, 0.09, 23.905], [1.258, 9.1, 23.865], [2.773, 7.022, 24.217], [6.765, 4.013, 24.253], [2.764, 1.018, 24.278], [6.809, 10.034, 24.228]]}}, {"contact_face": "(001)", "contact_strains_percent": [2.3, 2.3], "area_angstrom2": 80.1, "formula": "Ga25In20Ni21P51Ta41", "electron_barrier_eV": 0.45, "hole_barrier_eV": 1.28, "interface_energy_J_per_m2": 0.1, "k_mesh": [4, 4, 1], "largest_force_eV_per_angstrom": 0.091, "relaxation_settled": true, "thickest_mixed_layer_angstrom": 1.1, "contact_atoms": 62, "contact_atoms_over_3.6_angstrom_from_the_semiconductors": 37, "structure_from_the_learned_potential": {"lattice_angstrom": [[4.002, 8.004, 0.0], [-8.004, 4.002, 0.0], [-1.8, 1.934, 38.736]], "species": ["Ni", "Ni", "Ni", "Ni", "Ta", "Ta", "Ta", "Ta", "Ta", "Ta", "Ta", "Ta", "P", "Ni", "Ni", "P", "P", "P", "Ta", "P", "Ga", "Ga", "Ga", "Ga", "Ga", "P", "P", "P", "P", "P", "In", "In", "In", "In", "In", "P", "P", "P", "P", "P", "Ga", "Ga", "Ga", "Ga", "Ga", "P", "P", "P", "P", "P", "In", "In", "In", "In", "In", "P", "P", "P", "P", "P", "Ga", "Ga", "Ga", "Ga", "Ga", "P", "P", "P", "P", "P", "In", "In", "In", "In", "In", "P", "P", "P", "P", "P", "Ga", "Ga", "Ga", "Ga", "Ga", "P", "P", "P", "P", "P", "In", "In", "In", "In", "In", "P", "P", "P", "P", "P", "Ga", "Ga", "Ga", "Ga", "Ga", "Ni", "P", "P", "P", "P", "Ni", "Ni", "P", "P", "Ta", "Ta", "Ta", "Ta", "Ta", "Ta", "Ta", "Ta", "Ni", "Ni", "Ni", "Ni", "Ta", "Ta", "Ta", "Ta", "Ta", "Ta", "Ta", "Ta", "Ni", "Ni", "Ni", "Ni", "Ta", "Ta", "Ta", "Ta", "Ta", "Ta", "Ta", "Ta", "Ni", "Ni", "Ni", "Ni", "Ta", "Ta", "Ta", "Ta", "Ta", "Ta", "Ta", "Ta"], "cartesian_positions_angstrom": [[-4.129, 3.986, -15.778], [1.89, 5.982, -15.743], [-0.133, 1.978, -15.747], [-2.135, 7.991, -15.661], [0.266, 7.755, -14.666], [-4.549, 8.193, -14.649], [-1.927, 10.376, -14.629], [-2.321, 5.608, -14.631], [-5.804, 5.641, -14.638], [-2.47, 2.35, -14.624], [0.234, 4.345, -14.613], [3.508, 7.669, -14.527], [-0.104, 2.044, -13.461], [-4.13, 4.013, -13.41], [1.884, 5.995, -13.297], [-0.422, 6.04, -12.84], [-4.062, 6.21, -12.849], [-3.837, 9.86, -12.784], [-2.036, 7.978, -12.776], [-0.227, 9.849, -12.757], [1.536, 8.204, -12.334], [-0.029, 3.93, -11.672], [-7.691, 3.97, -11.562], [-3.89, 3.924, -11.165], [-4.172, 7.891, -11.1], [-2.035, 7.99, -10.169], [2.319, 8.071, -10.167], [1.791, 3.99, -10.117], [-1.856, 3.974, -10.112], [-5.908, 4.028, -10.048], [1.975, 6.052, -8.626], [-1.98, 6.023, -8.605], [-2.036, 9.957, -8.584], [-1.977, 1.995, -8.553], [-6.023, 6.026, -8.494], [-0.01, 9.995, -7.055], [-3.974, 6.0, -7.034], [-4.034, 10.005, -7.044], [-0.012, 2.0, -6.985], [0.001, 6.019, -7.042], [-4.002, 4.002, -5.714], [-4.002, 8.004, -5.714], [0.0, 0.0, -5.714], [0.0, 4.002, -5.714], [0.0, 8.004, -5.714], [-6.003, 4.002, -4.406], [2.001, 4.002, -4.406], [2.001, 8.004, -4.406], [-2.001, 4.002, -4.406], [-2.001, 8.004, -4.406], [-2.001, 10.005, -2.857], [-6.003, 6.003, -2.857], [2.001, 6.003, -2.857], [-2.001, 2.001, -2.857], [-2.001, 6.003, -2.857], [0.0, 10.005, -1.308], [-4.002, 6.003, -1.308], [-4.002, 10.005, -1.308], [0.0, 2.001, -1.308], [0.0, 6.003, -1.308], [-4.002, 4.002, 0.0], [-4.002, 8.004, 0.0], [0.0, 0.0, 0.0], [0.0, 4.002, 0.0], [0.0, 8.004, 0.0], [-6.003, 4.002, 1.308], [2.001, 4.002, 1.308], [2.001, 8.004, 1.308], [-2.001, 4.002, 1.308], [-2.001, 8.004, 1.308], [-2.001, 10.005, 2.857], [-6.003, 6.003, 2.857], [2.001, 6.003, 2.857], [-2.001, 2.001, 2.857], [-2.001, 6.003, 2.857], [0.0, 10.005, 4.406], [-4.002, 6.003, 4.406], [-4.002, 10.005, 4.406], [0.0, 2.001, 4.406], [0.0, 6.003, 4.406], [-4.002, 4.002, 5.714], [-4.002, 8.004, 5.714], [0.0, 0.0, 5.714], [0.0, 4.002, 5.714], [0.0, 8.004, 5.714], [-6.005, 4.041, 7.026], [1.997, 3.959, 7.029], [2.002, 8.022, 7.034], [-1.997, 3.988, 7.029], [-1.996, 7.98, 7.044], [1.964, 5.985, 8.498], [-1.942, 10.029, 8.506], [-2.074, 5.966, 8.584], [-1.931, 2.011, 8.597], [-6.005, 6.003, 8.638], [-3.994, 9.977, 9.978], [-0.028, 5.955, 10.091], [-3.963, 2.086, 10.101], [-4.028, 5.903, 10.22], [0.006, 2.027, 10.271], [0.019, 8.029, 11.177], [-3.94, 8.009, 11.272], [-3.931, 11.896, 11.353], [0.243, 4.155, 11.611], [-4.032, 3.944, 11.67], [-0.758, 2.217, 12.561], [2.128, 8.154, 12.76], [-6.12, 3.201, 12.824], [2.272, 4.685, 12.833], [-2.165, 7.903, 12.893], [-3.699, 9.686, 13.315], [0.01, 7.955, 13.446], [-1.927, 3.912, 13.542], [-5.95, 5.933, 13.64], [-4.307, 4.205, 14.486], [-7.684, 4.255, 14.544], [0.487, 3.671, 14.564], [1.801, 6.302, 14.636], [-4.181, 7.507, 14.655], [-1.596, 6.228, 14.692], [-2.275, 1.623, 14.742], [-1.527, 9.641, 14.76], [-3.919, 9.927, 15.767], [-1.916, 3.918, 15.802], [0.085, 7.909, 15.839], [-5.945, 5.899, 15.813], [-5.638, 8.272, 16.994], [-3.685, 2.317, 17.063], [-0.27, 2.204, 16.979], [-2.296, 8.155, 17.034], [-6.218, 3.581, 16.996], [-0.161, 5.54, 17.022], [-3.574, 5.615, 16.969], [2.458, 7.674, 17.032], [-1.918, 3.924, 18.2], [-3.921, 9.921, 18.189], [-5.922, 5.92, 18.202], [0.082, 7.921, 18.213], [-1.655, 6.284, 19.393], [-7.669, 4.295, 19.384], [-4.294, 4.184, 19.384], [1.719, 6.176, 19.391], [-2.188, 1.556, 19.412], [-4.183, 7.548, 19.388], [0.451, 3.649, 19.382], [-1.558, 9.661, 19.403], [-5.925, 5.921, 20.58], [0.081, 7.919, 20.598], [-1.925, 3.917, 20.587], [-3.926, 9.922, 20.603], [-5.644, 8.28, 21.776], [-3.665, 2.298, 21.787], [-0.304, 2.165, 21.765], [-2.279, 8.196, 21.771], [-6.21, 3.568, 21.773], [-0.178, 5.534, 21.77], [-3.543, 5.662, 21.763], [2.436, 7.636, 21.79]]}, "structure_relaxed_in_r2scan": {"lattice_angstrom": [[4.002, 8.004, 0.0], [-8.004, 4.002, 0.0], [-1.767, 1.93, 38.722]], "species": ["Ni", "Ni", "Ni", "Ni", "Ta", "Ta", "Ta", "Ta", "Ta", "Ta", "Ta", "Ta", "P", "Ni", "Ni", "P", "P", "P", "Ta", "P", "Ga", "Ga", "Ga", "Ga", "Ga", "P", "P", "P", "P", "P", "In", "In", "In", "In", "In", "P", "P", "P", "P", "P", "Ga", "Ga", "Ga", "Ga", "Ga", "P", "P", "P", "P", "P", "In", "In", "In", "In", "In", "P", "P", "P", "P", "P", "Ga", "Ga", "Ga", "Ga", "Ga", "P", "P", "P", "P", "P", "In", "In", "In", "In", "In", "P", "P", "P", "P", "P", "Ga", "Ga", "Ga", "Ga", "Ga", "P", "P", "P", "P", "P", "In", "In", "In", "In", "In", "P", "P", "P", "P", "P", "Ga", "Ga", "Ga", "Ga", "Ga", "Ni", "P", "P", "P", "P", "Ni", "Ni", "P", "P", "Ta", "Ta", "Ta", "Ta", "Ta", "Ta", "Ta", "Ta", "Ni", "Ni", "Ni", "Ni", "Ta", "Ta", "Ta", "Ta", "Ta", "Ta", "Ta", "Ta", "Ni", "Ni", "Ni", "Ni", "Ta", "Ta", "Ta", "Ta", "Ta", "Ta", "Ta", "Ta", "Ni", "Ni", "Ni", "Ni", "Ta", "Ta", "Ta", "Ta", "Ta", "Ta", "Ta", "Ta"], "cartesian_positions_angstrom": [[-4.158, 3.984, -15.776], [1.853, 5.991, -15.727], [-0.166, 1.975, -15.754], [-2.175, 7.991, -15.654], [0.222, 7.746, -14.655], [-4.58, 8.234, -14.64], [-1.94, 10.372, -14.625], [-2.382, 5.599, -14.638], [-5.82, 5.657, -14.643], [-2.492, 2.347, -14.618], [0.179, 4.343, -14.596], [3.508, 7.642, -14.508], [-0.13, 2.036, -13.467], [-4.177, 4.01, -13.39], [1.821, 5.988, -13.266], [-0.502, 6.034, -12.868], [-4.109, 6.21, -12.858], [-3.849, 9.834, -12.774], [-2.066, 7.977, -12.798], [-0.251, 9.831, -12.766], [1.526, 8.212, -12.327], [0.022, 3.969, -11.703], [-7.609, 3.939, -11.616], [-3.84, 3.922, -11.174], [-4.172, 7.838, -11.066], [-2.03, 7.985, -10.158], [2.399, 8.076, -10.187], [1.788, 3.986, -10.09], [-1.81, 3.968, -10.124], [-5.863, 4.021, -10.048], [1.987, 6.069, -8.642], [-1.97, 6.016, -8.607], [-2.031, 9.952, -8.586], [-1.964, 1.982, -8.57], [-6.023, 6.015, -8.495], [0.0, 9.997, -7.045], [-3.971, 5.999, -7.024], [-4.03, 10.006, -7.034], [-0.011, 1.998, -6.972], [0.014, 6.021, -7.033], [-4.002, 4.002, -5.714], [-4.002, 8.004, -5.714], [0.0, 0.0, -5.714], [0.0, 4.002, -5.714], [0.0, 8.004, -5.714], [-6.003, 4.002, -4.406], [2.001, 4.002, -4.406], [2.001, 8.004, -4.406], [-2.001, 4.002, -4.406], [-2.001, 8.004, -4.406], [-2.001, 10.005, -2.857], [-6.003, 6.003, -2.857], [2.001, 6.003, -2.857], [-2.001, 2.001, -2.857], [-2.001, 6.003, -2.857], [0.0, 10.005, -1.308], [-4.002, 6.003, -1.308], [-4.002, 10.005, -1.308], [0.0, 2.001, -1.308], [0.0, 6.003, -1.308], [-4.002, 4.002, 0.0], [-4.002, 8.004, 0.0], [0.0, 0.0, 0.0], [0.0, 4.002, 0.0], [0.0, 8.004, 0.0], [-6.003, 4.002, 1.308], [2.001, 4.002, 1.308], [2.001, 8.004, 1.308], [-2.001, 4.002, 1.308], [-2.001, 8.004, 1.308], [-2.001, 10.005, 2.857], [-6.003, 6.003, 2.857], [2.001, 6.003, 2.857], [-2.001, 2.001, 2.857], [-2.001, 6.003, 2.857], [0.0, 10.005, 4.406], [-4.002, 6.003, 4.406], [-4.002, 10.005, 4.406], [0.0, 2.001, 4.406], [0.0, 6.003, 4.406], [-4.002, 4.002, 5.714], [-4.002, 8.004, 5.714], [0.0, 0.0, 5.714], [0.0, 4.002, 5.714], [0.0, 8.004, 5.714], [-6.005, 4.047, 7.013], [1.995, 3.964, 7.014], [2.0, 8.03, 7.022], [-2.0, 3.987, 7.013], [-1.996, 7.981, 7.028], [1.976, 5.988, 8.502], [-1.944, 10.033, 8.508], [-2.076, 5.965, 8.582], [-1.936, 2.016, 8.61], [-6.018, 6.008, 8.644], [-3.986, 9.982, 9.978], [-0.022, 5.961, 10.082], [-3.971, 2.1, 10.109], [-4.034, 5.931, 10.211], [0.001, 2.025, 10.271], [0.016, 8.033, 11.176], [-3.898, 8.025, 11.303], [-3.933, 11.904, 11.381], [0.273, 4.155, 11.595], [-4.07, 3.969, 11.663], [-0.717, 2.248, 12.572], [2.127, 8.151, 12.757], [-6.098, 3.159, 12.779], [2.245, 4.714, 12.807], [-2.13, 7.88, 12.885], [-3.755, 9.704, 13.351], [0.018, 7.941, 13.437], [-1.924, 3.9, 13.581], [-5.964, 5.931, 13.654], [-4.297, 4.206, 14.446], [-7.655, 4.227, 14.544], [0.493, 3.685, 14.581], [1.821, 6.302, 14.649], [-4.207, 7.498, 14.649], [-1.593, 6.246, 14.716], [-2.265, 1.593, 14.74], [-1.547, 9.638, 14.751], [-3.924, 9.919, 15.81], [-1.911, 3.908, 15.845], [0.093, 7.906, 15.842], [-5.939, 5.891, 15.831], [-5.609, 8.26, 17.0], [-3.688, 2.314, 17.059], [-0.246, 2.228, 16.969], [-2.306, 8.165, 17.024], [-6.247, 3.581, 17.0], [-0.146, 5.534, 17.035], [-3.591, 5.6, 16.955], [2.476, 7.671, 17.038], [-1.918, 3.923, 18.216], [-3.912, 9.916, 18.206], [-5.922, 5.914, 18.21], [0.086, 7.921, 18.212], [-1.633, 6.281, 19.397], [-7.671, 4.298, 19.394], [-4.29, 4.18, 19.386], [1.71, 6.199, 19.385], [-2.204, 1.562, 19.41], [-4.176, 7.535, 19.392], [0.45, 3.648, 19.399], [-1.542, 9.636, 19.388], [-5.922, 5.917, 20.573], [0.081, 7.922, 20.603], [-1.92, 3.916, 20.593], [-3.925, 9.926, 20.604], [-5.62, 8.285, 21.757], [-3.657, 2.268, 21.808], [-0.299, 2.163, 21.768], [-2.304, 8.222, 21.761], [-6.224, 3.554, 21.766], [-0.181, 5.552, 21.784], [-3.552, 5.652, 21.756], [2.444, 7.626, 21.776]]}}, {"contact_face": "(110)", "contact_strains_percent": [-2.8, -6.7], "area_angstrom2": 96.1, "formula": "Ga30In24Ni35P61Ta61", "electron_barrier_eV": 0.87, "hole_barrier_eV": 0.87, "interface_energy_J_per_m2": -0.08, "rough_electron_barriers_at_the_semiconductors_upper_and_lower_faces_from_the_field_in_its_middle_eV": [0.77, 0.97], "k_mesh": [4, 2, 1], "largest_force_eV_per_angstrom": 0.106, "relaxation_settled": true, "thickest_mixed_layer_angstrom": 0.9, "contact_atoms": 96, "contact_atoms_over_3.6_angstrom_from_the_semiconductors": 50, "structure_from_the_learned_potential": {"lattice_angstrom": [[-8.004, 0.0, 0.0], [-4.002, -12.006, 0.0], [0.003, -0.96, 40.82]], "species": ["Ta", "Ta", "Ta", "Ta", "Ta", "Ta", "Ta", "Ta", "Ta", "Ta", "Ta", "Ta", "Ta", "Ta", "Ta", "P", "P", "P", "P", "P", "P", "Ni", "Ni", "Ni", "Ni", "Ni", "Ni", "Ni", "Ni", "Ni", "Ga", "Ga", "Ga", "Ga", "Ga", "Ga", "P", "P", "P", "P", "P", "P", "In", "In", "In", "In", "In", "In", "P", "P", "P", "P", "P", "P", "Ga", "Ga", "Ga", "Ga", "Ga", "Ga", "P", "P", "P", "P", "P", "P", "In", "In", "In", "In", "In", "In", "P", "P", "P", "P", "P", "P", "Ga", "Ga", "Ga", "Ga", "Ga", "Ga", "P", "P", "P", "P", "P", "P", "In", "In", "In", "In", "In", "In", "P", "P", "P", "P", "P", "P", "Ga", "Ga", "Ga", "Ga", "Ga", "Ga", "P", "P", "P", "P", "P", "P", "In", "In", "In", "In", "In", "In", "P", "P", "P", "P", "P", "P", "Ga", "Ga", "Ga", "Ga", "Ga", "Ga", "Ta", "Ni", "Ni", "Ni", "Ni", "Ni", "P", "P", "Ni", "P", "P", "P", "P", "P", "Ta", "Ta", "Ta", "Ta", "Ta", "Ta", "Ta", "Ta", "Ta", "Ta", "Ta", "Ta", "Ta", "Ta", "Ta", "Ta", "Ta", "Ta", "Ta", "Ta", "Ni", "Ni", "Ni", "Ni", "Ni", "Ni", "Ni", "Ni", "Ni", "Ni", "Ta", "Ta", "Ta", "Ta", "Ta", "Ta", "Ta", "Ta", "Ta", "Ta", "Ta", "Ta", "Ta", "Ta", "Ta", "Ta", "Ta", "Ta", "Ta", "Ta", "Ni", "Ni", "Ni", "Ni", "Ni", "Ni", "Ni", "Ni", "Ni", "Ni", "Ta", "Ta", "Ta", "Ta", "Ta"], "cartesian_positions_angstrom": [[-6.666, -1.151, -15.891], [-9.336, -10.816, -15.89], [-10.628, -8.374, -15.875], [-5.376, -3.594, -15.872], [-6.657, -6.012, -15.865], [-9.345, -5.956, -15.864], [-6.641, -10.768, -15.858], [-1.359, -1.201, -15.858], [-2.689, -3.569, -15.843], [-5.31, -8.398, -15.84], [-4.012, -10.887, -14.452], [-3.99, -1.081, -14.451], [-7.994, -8.327, -14.443], [-8.012, -3.643, -14.443], [-4.0, -5.982, -14.416], [-9.964, -7.009, -13.613], [-6.044, -4.963, -13.611], [-6.027, -2.229, -13.592], [-9.979, -9.74, -13.59], [-2.051, -2.386, -13.549], [-5.946, -9.586, -13.548], [-3.788, -8.429, -13.436], [-4.212, -3.536, -13.434], [-7.969, -10.646, -13.433], [-8.036, -1.321, -13.436], [-5.937, -7.285, -13.346], [-2.066, -4.685, -13.343], [-10.004, -11.986, -13.328], [-6.002, -11.987, -13.285], [-8.004, -5.986, -13.22], [-8.01, -0.066, -11.502], [-7.996, -11.926, -11.509], [-8.116, -4.444, -11.408], [-7.89, -7.556, -11.421], [-3.981, -4.732, -11.352], [-4.027, -7.272, -11.336], [-6.055, -4.059, -10.206], [-9.947, -7.94, -10.206], [-2.002, 0.004, -10.144], [-6.002, 0.005, -10.164], [-2.031, -4.032, -10.089], [-5.978, -7.969, -10.086], [-6.015, -2.049, -8.633], [-9.995, -9.946, -8.633], [-2.0, -2.01, -8.569], [-6.008, -9.989, -8.566], [-6.031, -5.976, -8.518], [-9.98, -6.024, -8.518], [-8.02, -10.004, -7.032], [-8.005, -6.003, -6.967], [-3.984, -10.002, -7.045], [-4.003, -6.003, -7.01], [-4.023, -2.003, -7.045], [-7.992, -2.001, -7.033], [-8.004, -8.004, -5.714], [-8.004, -4.002, -5.714], [-4.002, -8.004, -5.714], [-4.002, -4.002, -5.714], [-8.004, -12.006, -5.714], [0.0, 0.0, -5.714], [-10.005, -8.004, -4.406], [-2.001, -4.002, -4.406], [-6.003, -8.004, -4.406], [-6.003, -4.002, -4.406], [-10.005, -12.006, -4.406], [-6.003, -12.006, -4.406], [-10.005, -10.005, -2.857], [-2.001, -6.003, -2.857], [-6.003, -10.005, -2.857], [-6.003, -6.003, -2.857], [-6.003, -2.001, -2.857], [-2.001, -2.001, -2.857], [-8.004, -10.005, -1.308], [-8.004, -6.003, -1.308], [-4.002, -10.005, -1.308], [-4.002, -6.003, -1.308], [-4.002, -2.001, -1.308], [-8.004, -2.001, -1.308], [-8.004, -8.004, 0.0], [-8.004, -4.002, 0.0], [-4.002, -8.004, 0.0], [-4.002, -4.002, 0.0], [-8.004, -12.006, 0.0], [0.0, 0.0, 0.0], [-10.005, -8.004, 1.308], [-2.001, -4.002, 1.308], [-6.003, -8.004, 1.308], [-6.003, -4.002, 1.308], [-10.005, -12.006, 1.308], [-6.003, -12.006, 1.308], [-10.005, -10.005, 2.857], [-2.001, -6.003, 2.857], [-6.003, -10.005, 2.857], [-6.003, -6.003, 2.857], [-6.003, -2.001, 2.857], [-2.001, -2.001, 2.857], [-8.004, -10.005, 4.406], [-8.004, -6.003, 4.406], [-4.002, -10.005, 4.406], [-4.002, -6.003, 4.406], [-4.002, -2.001, 4.406], [-8.004, -2.001, 4.406], [-8.004, -8.004, 5.714], [-8.004, -4.002, 5.714], [-4.002, -8.004, 5.714], [-4.002, -4.002, 5.714], [-8.004, -12.006, 5.714], [0.0, 0.0, 5.714], [-10.017, -8.025, 7.118], [-1.992, -4.091, 7.008], [-5.99, -8.028, 7.037], [-6.022, -3.988, 6.982], [-10.014, -11.937, 6.998], [-5.981, -12.009, 7.02], [-6.069, -1.948, 8.46], [-1.946, -2.07, 8.47], [-6.136, -5.983, 8.514], [-5.9, -10.028, 8.608], [-1.996, -6.014, 8.687], [-9.989, -10.044, 8.699], [-4.007, -1.901, 9.884], [-4.148, -5.609, 10.042], [-7.898, -10.072, 10.157], [-7.996, -2.129, 10.081], [-7.996, -6.023, 10.28], [-3.978, -10.242, 10.333], [-3.5, -0.167, 11.319], [-4.491, -3.617, 11.344], [-7.474, -8.123, 11.401], [-0.382, -0.362, 11.573], [-7.61, -3.935, 11.568], [-4.571, -7.092, 11.722], [-3.947, -9.47, 12.713], [-2.03, -0.851, 13.244], [-5.962, -3.435, 13.246], [-6.066, -8.13, 13.303], [-8.126, -6.884, 13.408], [-3.808, -4.572, 13.42], [-1.899, -3.085, 13.456], [-6.08, -1.183, 13.492], [-8.156, -11.755, 13.503], [-9.975, -8.167, 13.553], [-6.069, -10.556, 13.567], [-5.979, -5.733, 13.596], [-9.941, -10.566, 13.604], [-1.988, -5.725, 13.662], [-3.994, -11.811, 14.38], [-8.003, -4.433, 14.407], [-3.994, -2.165, 14.406], [-3.994, -7.008, 14.491], [-7.972, -9.279, 14.522], [-5.325, -9.35, 15.781], [-1.334, -2.12, 15.805], [-10.681, -9.343, 15.821], [-6.655, -6.932, 15.826], [-6.659, -2.16, 15.818], [-5.316, -4.543, 15.829], [-6.658, -11.738, 15.836], [-2.635, -4.5, 15.876], [-9.365, -11.78, 15.877], [-9.346, -6.967, 15.909], [-7.993, -9.348, 17.265], [-4.011, -11.739, 17.2], [-7.982, -4.537, 17.206], [-3.993, -2.143, 17.214], [-4.003, -6.949, 17.248], [-7.994, -6.94, 18.107], [-4.001, -9.354, 18.091], [-7.999, -2.141, 18.088], [-8.001, -11.756, 18.098], [-3.991, -4.539, 18.101], [-5.997, -8.148, 18.115], [-10.009, -10.555, 18.122], [-5.994, -3.344, 18.112], [-1.995, -0.942, 18.111], [-1.988, -5.736, 18.131], [-5.997, -5.742, 18.988], [-10.003, -8.146, 18.991], [-6.003, -0.945, 18.979], [-5.992, -10.551, 18.989], [-1.989, -3.337, 18.981], [-8.641, -5.71, 20.403], [-4.636, -8.113, 20.403], [-0.636, -0.909, 20.399], [-8.639, -10.515, 20.398], [-4.639, -3.308, 20.4], [-7.352, -8.18, 20.403], [-11.356, -10.582, 20.402], [-7.356, -3.376, 20.4], [-3.354, -0.977, 20.397], [-3.356, -5.777, 20.403], [-9.996, -8.142, 21.821], [-5.988, -10.546, 21.817], [-2.004, -3.343, 21.814], [-5.997, -0.942, 21.819], [-6.0, -5.747, 21.823], [-2.002, -5.741, 22.682], [-5.991, -8.152, 22.683], [-1.995, -0.944, 22.678], [-9.992, -10.546, 22.676], [-6.004, -3.347, 22.677], [-7.998, -6.947, 22.704], [-3.988, -9.349, 22.708], [-8.009, -2.148, 22.695], [-7.989, -11.746, 22.694], [-4.005, -4.544, 22.707], [-8.015, -4.54, 23.588], [-3.996, -6.945, 23.587], [-3.994, -11.755, 23.581], [-7.981, -9.351, 23.587], [-3.998, -2.136, 23.58]]}, "structure_relaxed_in_r2scan": {"lattice_angstrom": [[-8.004, 0.0, 0.0], [-4.002, -12.006, 0.0], [-0.001, -0.959, 40.871]], "species": ["Ta", "Ta", "Ta", "Ta", "Ta", "Ta", "Ta", "Ta", "Ta", "Ta", "Ta", "Ta", "Ta", "Ta", "Ta", "P", "P", "P", "P", "P", "P", "Ni", "Ni", "Ni", "Ni", "Ni", "Ni", "Ni", "Ni", "Ni", "Ga", "Ga", "Ga", "Ga", "Ga", "Ga", "P", "P", "P", "P", "P", "P", "In", "In", "In", "In", "In", "In", "P", "P", "P", "P", "P", "P", "Ga", "Ga", "Ga", "Ga", "Ga", "Ga", "P", "P", "P", "P", "P", "P", "In", "In", "In", "In", "In", "In", "P", "P", "P", "P", "P", "P", "Ga", "Ga", "Ga", "Ga", "Ga", "Ga", "P", "P", "P", "P", "P", "P", "In", "In", "In", "In", "In", "In", "P", "P", "P", "P", "P", "P", "Ga", "Ga", "Ga", "Ga", "Ga", "Ga", "P", "P", "P", "P", "P", "P", "In", "In", "In", "In", "In", "In", "P", "P", "P", "P", "P", "P", "Ga", "Ga", "Ga", "Ga", "Ga", "Ga", "Ta", "Ni", "Ni", "Ni", "Ni", "Ni", "P", "P", "Ni", "P", "P", "P", "P", "P", "Ta", "Ta", "Ta", "Ta", "Ta", "Ta", "Ta", "Ta", "Ta", "Ta", "Ta", "Ta", "Ta", "Ta", "Ta", "Ta", "Ta", "Ta", "Ta", "Ta", "Ni", "Ni", "Ni", "Ni", "Ni", "Ni", "Ni", "Ni", "Ni", "Ni", "Ta", "Ta", "Ta", "Ta", "Ta", "Ta", "Ta", "Ta", "Ta", "Ta", "Ta", "Ta", "Ta", "Ta", "Ta", "Ta", "Ta", "Ta", "Ta", "Ta", "Ni", "Ni", "Ni", "Ni", "Ni", "Ni", "Ni", "Ni", "Ni", "Ni", "Ta", "Ta", "Ta", "Ta", "Ta"], "cartesian_positions_angstrom": [[-6.657, -1.154, -15.901], [-9.344, -10.824, -15.901], [-10.622, -8.373, -15.899], [-5.388, -3.609, -15.898], [-6.664, -6.022, -15.857], [-9.347, -5.962, -15.859], [-6.63, -10.774, -15.836], [-1.37, -1.206, -15.836], [-2.693, -3.578, -15.834], [-5.311, -8.402, -15.829], [-4.013, -10.883, -14.413], [-3.987, -1.098, -14.407], [-8.0, -8.335, -14.43], [-8.007, -3.648, -14.431], [-4.002, -5.99, -14.397], [-9.957, -7.025, -13.616], [-6.052, -4.958, -13.615], [-6.033, -2.25, -13.616], [-9.973, -9.733, -13.615], [-2.055, -2.406, -13.544], [-5.946, -9.576, -13.544], [-3.801, -8.445, -13.481], [-4.202, -3.537, -13.48], [-7.963, -10.624, -13.434], [-8.043, -1.357, -13.439], [-5.936, -7.269, -13.371], [-2.067, -4.711, -13.373], [-10.004, -11.994, -13.346], [-6.0, -11.992, -13.301], [-8.005, -5.993, -13.189], [-8.002, -0.08, -11.507], [-8.007, -11.918, -11.51], [-8.141, -4.41, -11.406], [-7.869, -7.586, -11.41], [-3.936, -4.706, -11.368], [-4.068, -7.271, -11.368], [-6.04, -4.062, -10.221], [-9.971, -7.933, -10.224], [-2.002, 0.004, -10.152], [-6.003, 0.004, -10.161], [-2.032, -4.004, -10.054], [-5.972, -7.992, -10.059], [-6.002, -2.06, -8.641], [-10.006, -9.937, -8.643], [-1.997, -1.986, -8.547], [-6.007, -10.011, -8.55], [-6.035, -5.973, -8.538], [-9.974, -6.027, -8.536], [-8.029, -10.004, -7.034], [-8.004, -6.003, -6.973], [-3.981, -10.006, -7.037], [-4.003, -6.003, -7.02], [-4.024, -1.999, -7.036], [-7.979, -2.001, -7.033], [-8.004, -8.004, -5.714], [-8.004, -4.002, -5.714], [-4.002, -8.004, -5.714], [-4.002, -4.002, -5.714], [-8.004, -12.006, -5.714], [0.0, 0.0, -5.714], [-10.005, -8.004, -4.406], [-2.001, -4.002, -4.406], [-6.003, -8.004, -4.406], [-6.003, -4.002, -4.406], [-10.005, -12.006, -4.406], [-6.003, -12.006, -4.406], [-10.005, -10.005, -2.857], [-2.001, -6.003, -2.857], [-6.003, -10.005, -2.857], [-6.003, -6.003, -2.857], [-6.003, -2.001, -2.857], [-2.001, -2.001, -2.857], [-8.004, -10.005, -1.308], [-8.004, -6.003, -1.308], [-4.002, -10.005, -1.308], [-4.002, -6.003, -1.308], [-4.002, -2.001, -1.308], [-8.004, -2.001, -1.308], [-8.004, -8.004, 0.0], [-8.004, -4.002, 0.0], [-4.002, -8.004, 0.0], [-4.002, -4.002, 0.0], [-8.004, -12.006, 0.0], [0.0, 0.0, 0.0], [-10.005, -8.004, 1.308], [-2.001, -4.002, 1.308], [-6.003, -8.004, 1.308], [-6.003, -4.002, 1.308], [-10.005, -12.006, 1.308], [-6.003, -12.006, 1.308], [-10.005, -10.005, 2.857], [-2.001, -6.003, 2.857], [-6.003, -10.005, 2.857], [-6.003, -6.003, 2.857], [-6.003, -2.001, 2.857], [-2.001, -2.001, 2.857], [-8.004, -10.005, 4.406], [-8.004, -6.003, 4.406], [-4.002, -10.005, 4.406], [-4.002, -6.003, 4.406], [-4.002, -2.001, 4.406], [-8.004, -2.001, 4.406], [-8.004, -8.004, 5.714], [-8.004, -4.002, 5.714], [-4.002, -8.004, 5.714], [-4.002, -4.002, 5.714], [-8.004, -12.006, 5.714], [0.0, 0.0, 5.714], [-10.014, -8.025, 7.101], [-1.994, -4.063, 7.008], [-5.992, -8.014, 7.025], [-6.014, -3.959, 6.976], [-10.009, -11.941, 7.01], [-5.984, -12.001, 7.028], [-6.025, -1.941, 8.503], [-1.94, -2.057, 8.506], [-6.108, -5.959, 8.485], [-5.927, -10.003, 8.606], [-1.979, -6.007, 8.659], [-9.964, -10.035, 8.705], [-3.981, -1.911, 9.96], [-4.123, -5.671, 10.038], [-7.893, -10.02, 10.192], [-7.975, -2.088, 10.095], [-7.97, -5.97, 10.221], [-3.98, -10.165, 10.304], [-3.454, -0.105, 11.333], [-4.457, -3.694, 11.367], [-7.534, -8.024, 11.435], [-0.449, -0.296, 11.551], [-7.554, -3.928, 11.522], [-4.641, -7.227, 11.624], [-3.945, -9.52, 12.739], [-2.039, -0.865, 13.258], [-5.96, -3.452, 13.245], [-6.063, -8.095, 13.315], [-8.16, -6.905, 13.503], [-3.792, -4.531, 13.483], [-1.906, -3.08, 13.471], [-6.099, -1.211, 13.514], [-8.166, -11.804, 13.526], [-9.993, -8.16, 13.542], [-6.083, -10.565, 13.566], [-5.997, -5.745, 13.616], [-9.926, -10.594, 13.573], [-1.992, -5.721, 13.634], [-3.985, -11.797, 14.363], [-8.016, -4.424, 14.373], [-4.0, -2.167, 14.422], [-3.992, -6.98, 14.469], [-7.994, -9.314, 14.5], [-5.337, -9.36, 15.748], [-1.341, -2.147, 15.818], [-10.695, -9.366, 15.79], [-6.684, -6.939, 15.823], [-6.648, -2.182, 15.836], [-5.324, -4.572, 15.83], [-6.662, -11.764, 15.818], [-2.615, -4.507, 15.898], [-9.381, -11.801, 15.886], [-9.381, -6.987, 15.946], [-8.001, -9.362, 17.295], [-4.018, -11.765, 17.225], [-8.0, -4.55, 17.236], [-4.011, -2.152, 17.26], [-4.031, -6.951, 17.26], [-8.011, -6.95, 18.124], [-4.016, -9.363, 18.076], [-8.006, -2.149, 18.099], [-8.012, -11.764, 18.105], [-3.997, -4.548, 18.109], [-6.01, -8.161, 18.12], [-10.021, -10.563, 18.136], [-6.007, -3.356, 18.146], [-2.008, -0.946, 18.136], [-2.003, -5.745, 18.164], [-6.01, -5.754, 18.986], [-10.028, -8.162, 18.984], [-6.012, -0.95, 19.004], [-5.997, -10.557, 18.993], [-1.992, -3.343, 19.001], [-8.636, -5.725, 20.434], [-4.635, -8.133, 20.418], [-0.63, -0.923, 20.438], [-8.632, -10.531, 20.423], [-4.627, -3.325, 20.426], [-7.378, -8.184, 20.423], [-11.384, -10.581, 20.421], [-7.378, -3.376, 20.436], [-3.375, -0.978, 20.441], [-3.382, -5.78, 20.436], [-10.006, -8.149, 21.857], [-5.99, -10.555, 21.867], [-2.015, -3.346, 21.873], [-6.0, -0.948, 21.889], [-6.007, -5.757, 21.859], [-2.008, -5.752, 22.718], [-5.998, -8.152, 22.716], [-1.999, -0.946, 22.723], [-10.0, -10.545, 22.7], [-6.007, -3.355, 22.704], [-8.006, -6.953, 22.75], [-3.993, -9.343, 22.752], [-8.016, -2.154, 22.753], [-7.991, -11.747, 22.748], [-4.012, -4.556, 22.754], [-8.021, -4.544, 23.604], [-4.003, -6.95, 23.627], [-4.01, -11.747, 23.609], [-7.983, -9.36, 23.605], [-3.991, -2.151, 23.615]]}}], "notes_on_the_results": {"notes": ["in cells 1, 2 and 3 the two interfaces together are rich in the semiconductor's anions, as the search could choose among a face's endings and add atoms; a real contact with fewer to draw on could have another barrier", "the chemical potentials given are in the middle of the range that the two crystals allow; the search could add or remove atoms at those, as if from a reservoir, and the interface energy includes what that gained; had the two crystals been their only source, with pure elements left over, the same cells would give about 0.5 J/m², or less if those elements reacted in turn", "in 1 of its 3 cells the two crystals have mixed, so the interface isn't abrupt: the barrier there is that of the mixed layer found, and not of the contact's own crystal and face, and the interface energy includes the heat of that reaction, as far as this thin cell and short search let it go"]}, "run_times": ["structure search with the learned potential PET-MAD, 3 runs (158 to 213 atoms): 719 to 962 s each on 16 vCPUs (AMD EPYC, Intel Xeon).", "r²SCAN relaxation in our DFT code, 2 runs (211 to 213 atoms): 477 to 767 s each on 60 vCPUs (AMD EPYC).", "r²SCAN single point in our DFT code (213 atoms): 408 s on 60 vCPUs (AMD EPYC).", "r²SCAN relaxation in our DFT code (158 atoms): 182 s on 16 vCPUs (Intel Xeon).", "r²SCAN single point in our DFT code, 2 runs (158 to 211 atoms): 149 to 179 s each on 60 vCPUs (AMD EPYC)."]}